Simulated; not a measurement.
{"material": "VRh₃ on AlGaN₂(10-10)", "family": "contacts to nitride semiconductors", "design": {"semiconductor": "AlGaN2", "face": "(10-10)", "contact": "VRh3"}, "name": "VRh₃ on AlGaN₂(10-10)", "semiconductor": "AlGaN2", "semiconductor_face": "(10-10)", "contact": "VRh3", "contact_structure": "relaxed from COD 1523066", "contact_space_group": "Pm-3m", "spin": "none, so any magnetic order is left out", "terminating_element": null, "segregated_element": null, "method": "Periodic cells of alternating semiconductor and contact, each with two interfaces and its own orientation of the contact, which takes the strain. The learned potential PET-MAD chose each cell's endings and arrangement. Our DFT code then relaxed all but the semiconductor's middle in r²SCAN (PAW, 480 eV). A barrier joins r²SCAN's Fermi level to the bulk's HSE06 band edges through the electrostatic potential in that middle, with spin–orbit coupling in the valence edge. It is the named face's, and the interface energy is the mean of that face's and the opposite one's. The interface energy is against the bulk semiconductor and the strained contact, whose strain energy is the learned potential's, at the chemical potentials given, which are in the middle of any range that is left free, and against the pure element for any added atoms. That with no reservoir has each cell at the potentials that favour it least, of those that the two crystals allow with the difference between the two mixed elements held as given. A relaxation has settled once its forces are under 0.12 eV/Å and the next step promises under 0.03 eV, or once they are under 0.35 eV/Å and two steps have gained under 0.03 eV.", "check_against_measurements": {"summary": "This method failed its comparison with measurements on such contacts. Against published electron barriers of 13 contacts on GaN and AlN, it was 1.16 eV off (root mean square), though studies of n-type and p-type layers differ by more than that among themselves. Within one study, the difference between two contacts was 1.00 eV off, which is worse than the 0.42 eV of predicting none. AlGaN₂, BN, most compounds and interface energies are unchecked. That comparison came before the search was made to favour stoichiometric faces, and a rerun of most of its cases was still worse than predicting none. The calculated gaps of GaN and AlN are 3.15 and 5.61 eV, against a measured 3.43 (Liu et al., MRS Proceedings) and 6.02 (Physical Review B 82, 075208, 2010). So these values are this method's, and aren't known to be a real contact's.", "properties": {}}, "notes": ["with one cell, the barrier is that of the arrangement found, and another search could give a different one", "this face is nonpolar, but the ordered crystal's two sides differ, so the barrier is one side's, and is rough, as the potential's slope in the semiconductor's middle is followed in a straight line to the face", "every interface is clean and at 0 K; the search lets the outer 3 to 4 Å of each crystal mix, which for a reactive metal can take up most or all of the contact, as that may be only 11 Å thick", "the search is short and can miss the lowest arrangement, and the barriers have no image lowering or band bending", "the k-mesh is shifted to leave out the zone's centre, so states at a band's very edge aren't sampled; a negative barrier means that the Fermi level lies in the band, and its size is rough", "VASP supplied the band edges' small steps from the k-mesh to the true extrema, and the spin–orbit shift", "the two mixed elements' chemical potentials differ as the energies of formation of AlN and GaN do, or as nearly as the contact allows", "in choosing the cells, any more or less N than a stoichiometric face has was priced at whichever end of the semiconductor's range of chemical potentials favours it least", "AlGaN₂ is an ordered crystal, which stands for the alloy with equal parts"], "electron_barrier_eV": 2.22, "hole_barrier_eV": 1.96, "hse06_band_gap_eV": 4.18, "interface_energy_J_per_m2": 2.04, "interface_energy_with_no_reservoir_J_per_m2": 2.09, "values_are": "means over the cells", "cells_without_a_result": 0, "barrier_standard_error_eV": 0.27, "barrier_standard_error_is": "from the 0.27 eV by which such a contact's cells usually scatter", "chemical_potentials_against_the_elements_eV": {"Al": -2.6, "Ga": -0.65, "N": -0.65, "V": -0.83, "Rh": -0.28}, "cells": [{"contact_face": "(111)", "contact_strains_percent": [2.1, -4.5], "area_angstrom2": 48.1, "formula": "Al27Ga30N57Rh41V14", "electron_barrier_eV": 2.22, "hole_barrier_eV": 1.96, "interface_energy_J_per_m2": 2.04, "rough_electron_barrier_at_the_opposite_face_eV": 1.56, "k_mesh": [6, 4, 1], "largest_force_eV_per_angstrom": 0.087, "relaxation_settled": true, "thickest_mixed_layer_angstrom": 0.0, "contact_atoms": 55, "contact_atoms_over_3.6_angstrom_from_the_semiconductors": 40, "structure_from_the_learned_potential": {"lattice_angstrom": [[0.0, 5.098, 0.0], [-9.436, 0.0, 0.0], [0.52, 1.778, 41.619]], "species": ["V", "V", "Rh", "Rh", "Rh", "Rh", "Rh", "Rh", "Rh", "Rh", "Rh", "V", "Rh", "Rh", "V", "Ga", "N", "N", "Ga", "Ga", "N", "N", "Al", "Al", "N", "N", "Al", "N", "Ga", "N", "Ga", "N", "Ga", "Al", "N", "N", "Al", "Al", "N", "N", "N", "N", "Ga", "Ga", "Ga", "Al", "N", "Al", "N", "Al", "N", "Ga", "N", "Ga", "N", "Ga", "N", "Al", "N", "Al", "N", "Al", "N", "Ga", "N", "Ga", "N", "Ga", "N", "Al", "N", "Al", "N", "Al", "N", "Ga", "N", "Ga", "N", "Ga", "N", "Al", "N", "Al", "N", "Al", "N", "Ga", "N", "Ga", "N", "Ga", "N", "Al", "N", "Al", "N", "Al", "N", "Ga", "N", "Ga", "N", "Ga", "N", "Al", "Al", "N", "Al", "N", "N", "N", "Ga", "N", "Ga", "N", "Ga", "N", "Al", "N", "Al", "Al", "N", "N", "N", "N", "Ga", "Ga", "Ga", "V", "Rh", "Rh", "Rh", "Rh", "V", "Rh", "Rh", "Rh", "Rh", "Rh", "Rh", "Rh", "V", "Rh", "V", "V", "V", "Rh", "Rh", "Rh", "Rh", "Rh", "Rh", "V", "V", "Rh", "Rh", "Rh", "Rh", "Rh", "Rh", "V", "V", "Rh", "Rh", "Rh", "Rh", "Rh", "Rh"], "cartesian_positions_angstrom": [[-4.036, 1.712, -17.307], [-8.76, 4.31, -17.112], [-6.351, 2.985, -17.228], [-1.713, 0.524, -17.11], [-1.673, 3.079, -16.976], [-8.769, 1.761, -16.926], [-4.05, 4.295, -16.856], [-6.451, 0.42, -16.738], [-4.86, 2.276, -15.133], [-7.557, 3.342, -15.005], [-0.594, 4.482, -14.934], [-3.073, 0.653, -14.84], [-1.098, 1.902, -14.756], [-5.336, 4.787, -14.324], [-7.808, 0.738, -14.292], [-3.026, 3.071, -13.461], [-3.456, 5.072, -13.241], [-9.346, 0.649, -13.228], [-9.111, 2.924, -13.137], [-6.209, 2.652, -13.057], [-6.528, 0.67, -12.962], [-3.132, 3.13, -11.439], [-0.011, 0.074, -11.367], [-3.2, 5.028, -11.359], [-9.396, 3.272, -11.321], [-6.279, 3.222, -11.253], [-6.324, 5.104, -11.235], [-1.609, 0.569, -10.513], [-1.578, 2.528, -10.505], [-4.718, 0.559, -10.426], [-4.67, 2.511, -10.439], [-7.906, 0.607, -10.393], [-7.859, 2.554, -10.371], [-1.579, 5.096, -8.65], [-1.572, 3.198, -8.682], [-4.701, 3.197, -8.635], [-4.714, 5.09, -8.6], [-7.882, 5.108, -8.581], [-7.864, 3.22, -8.588], [-3.137, 0.574, -7.728], [-0.026, 0.583, -7.719], [-6.29, 0.58, -7.715], [-3.13, 2.54, -7.72], [-0.017, 2.547, -7.712], [-6.277, 2.544, -7.705], [-6.289, 0.008, -5.89], [-6.288, 3.212, -5.903], [-3.141, 0.008, -5.898], [-3.142, 3.21, -5.914], [-9.442, 0.009, -5.893], [-9.441, 3.213, -5.908], [-7.864, 2.55, -4.994], [-7.864, 0.584, -4.994], [-4.718, 2.55, -4.994], [-4.718, 0.584, -4.994], [-1.573, 2.55, -4.994], [-1.573, 0.584, -4.994], [-4.718, 0.012, -3.178], [-4.718, 3.217, -3.178], [-1.573, 0.012, -3.178], [-1.573, 3.217, -3.178], [-7.864, 0.012, -3.178], [-7.864, 3.217, -3.178], [-6.291, 2.55, -2.27], [-6.291, 0.584, -2.27], [-3.145, 2.55, -2.27], [-3.145, 0.584, -2.27], [-9.436, 2.55, -2.27], [-9.436, 0.584, -2.27], [-3.145, 0.012, -0.454], [-3.145, 3.217, -0.454], [-9.436, 0.012, -0.454], [-9.436, 3.217, -0.454], [-6.291, 0.012, -0.454], [-6.291, 3.217, -0.454], [-4.718, 2.55, 0.454], [-4.718, 0.584, 0.454], [-1.573, 2.55, 0.454], [-1.573, 0.584, 0.454], [-7.864, 2.55, 0.454], [-7.864, 0.584, 0.454], [-1.573, 0.012, 2.27], [-1.573, 3.217, 2.27], [-7.864, 0.012, 2.27], [-7.864, 3.217, 2.27], [-4.718, 0.012, 2.27], [-4.718, 3.217, 2.27], [-3.145, 2.55, 3.178], [-3.145, 0.584, 3.178], [-9.436, 2.55, 3.178], [-9.436, 0.584, 3.178], [-6.291, 2.55, 3.178], [-6.291, 0.584, 3.178], [-9.436, 0.012, 4.994], [-9.436, 3.217, 4.994], [-6.291, 0.012, 4.994], [-6.291, 3.217, 4.994], [-3.145, 0.012, 4.994], [-3.145, 3.217, 4.994], [-1.575, 2.551, 5.888], [-1.575, 0.59, 5.895], [-7.858, 2.552, 5.899], [-7.862, 0.588, 5.906], [-4.72, 2.553, 5.904], [-4.719, 0.587, 5.91], [-1.578, 5.113, 7.701], [-7.855, 5.112, 7.72], [-1.581, 3.222, 7.701], [-4.722, 5.11, 7.726], [-7.844, 3.216, 7.722], [-4.724, 3.214, 7.73], [-0.011, 0.6, 8.602], [-0.0, 2.554, 8.575], [-3.141, 0.592, 8.628], [-3.144, 2.551, 8.613], [-6.29, 0.58, 8.652], [-6.283, 2.543, 8.654], [-9.431, 3.257, 10.364], [-0.001, 5.134, 10.41], [-3.137, 3.238, 10.425], [-3.154, 5.122, 10.441], [-6.292, 5.094, 10.48], [-6.272, 3.201, 10.501], [-7.895, 0.602, 11.276], [-1.576, 0.69, 11.332], [-4.705, 0.574, 11.32], [-7.891, 2.585, 11.357], [-1.538, 2.7, 11.33], [-4.678, 2.562, 11.452], [-1.506, 0.86, 13.211], [-4.269, 4.663, 13.198], [-8.356, 4.767, 13.17], [-6.268, 1.216, 13.635], [-1.556, 3.62, 13.659], [-6.327, 3.576, 13.781], [-8.802, 2.224, 13.677], [-3.716, 2.075, 13.837], [-2.668, 5.168, 15.485], [-7.227, 4.867, 15.757], [-4.828, 3.605, 15.812], [-0.143, 0.979, 15.846], [-7.274, 2.302, 15.821], [-4.961, 1.044, 15.74], [-2.34, 2.621, 16.013], [-0.055, 3.612, 15.648], [-3.42, 3.582, 18.105], [-8.092, 1.019, 18.052], [-5.754, 2.281, 17.971], [-1.145, 4.696, 17.852], [-3.376, 1.034, 17.937], [-8.092, 3.58, 17.969], [-5.723, 4.833, 18.009], [-0.91, 2.146, 18.113], [-1.855, 0.96, 20.087], [-6.575, 3.561, 20.101], [-4.169, 4.855, 20.199], [-8.833, 2.341, 20.258], [-1.824, 3.524, 20.212], [-6.535, 1.012, 20.235], [-4.202, 2.292, 20.125], [-8.973, 4.882, 20.109], [-0.304, 3.58, 22.539], [-5.022, 1.016, 22.532], [-2.717, 2.211, 22.333], [-7.453, 4.758, 22.316], [-0.344, 0.999, 22.337], [-5.067, 3.509, 22.28], [-2.661, 4.787, 22.418], [-7.36, 2.223, 22.515]]}, "structure_relaxed_in_r2scan": {"lattice_angstrom": [[0.0, 5.098, 0.0], [-9.436, 0.0, 0.0], [0.548, 1.831, 41.641]], "species": ["V", "V", "Rh", "Rh", "Rh", "Rh", "Rh", "Rh", "Rh", "Rh", "Rh", "V", "Rh", "Rh", "V", "Ga", "N", "N", "Ga", "Ga", "N", "N", "Al", "Al", "N", "N", "Al", "N", "Ga", "N", "Ga", "N", "Ga", "Al", "N", "N", "Al", "Al", "N", "N", "N", "N", "Ga", "Ga", "Ga", "Al", "N", "Al", "N", "Al", "N", "Ga", "N", "Ga", "N", "Ga", "N", "Al", "N", "Al", "N", "Al", "N", "Ga", "N", "Ga", "N", "Ga", "N", "Al", "N", "Al", "N", "Al", "N", "Ga", "N", "Ga", "N", "Ga", "N", "Al", "N", "Al", "N", "Al", "N", "Ga", "N", "Ga", "N", "Ga", "N", "Al", "N", "Al", "N", "Al", "N", "Ga", "N", "Ga", "N", "Ga", "N", "Al", "Al", "N", "Al", "N", "N", "N", "Ga", "N", "Ga", "N", "Ga", "N", "Al", "N", "Al", "Al", "N", "N", "N", "N", "Ga", "Ga", "Ga", "V", "Rh", "Rh", "Rh", "Rh", "V", "Rh", "Rh", "Rh", "Rh", "Rh", "Rh", "Rh", "V", "Rh", "V", "V", "V", "Rh", "Rh", "Rh", "Rh", "Rh", "Rh", "V", "V", "Rh", "Rh", "Rh", "Rh", "Rh", "Rh", "V", "V", "Rh", "Rh", "Rh", "Rh", "Rh", "Rh"], "cartesian_positions_angstrom": [[-4.089, 1.672, -17.327], [-8.772, 4.266, -17.124], [-6.365, 2.913, -17.238], [-1.738, 0.461, -17.113], [-1.72, 3.022, -16.936], [-8.8, 1.704, -16.922], [-4.096, 4.269, -16.881], [-6.51, 0.351, -16.73], [-4.892, 2.244, -15.12], [-7.588, 3.312, -15.025], [-0.63, 4.451, -14.96], [-3.106, 0.734, -14.832], [-1.065, 1.876, -14.716], [-5.352, 4.756, -14.334], [-7.787, 0.741, -14.266], [-3.01, 3.109, -13.476], [-3.451, 5.097, -13.251], [-9.325, 0.614, -13.23], [-9.1, 2.939, -13.134], [-6.236, 2.692, -13.063], [-6.51, 0.694, -12.95], [-3.125, 3.16, -11.43], [0.004, 0.082, -11.362], [-3.194, 5.053, -11.372], [-9.385, 3.281, -11.312], [-6.274, 3.244, -11.245], [-6.314, 5.125, -11.234], [-1.598, 0.586, -10.506], [-1.574, 2.545, -10.512], [-4.709, 0.583, -10.419], [-4.663, 2.533, -10.448], [-7.898, 0.622, -10.378], [-7.847, 2.566, -10.37], [-1.576, 5.106, -8.657], [-1.568, 3.208, -8.676], [-4.698, 3.209, -8.63], [-4.708, 5.102, -8.606], [-7.878, 5.117, -8.581], [-7.86, 3.228, -8.578], [-3.132, 0.583, -7.723], [-0.023, 0.59, -7.715], [-6.285, 0.587, -7.709], [-3.127, 2.547, -7.725], [-0.014, 2.552, -7.716], [-6.272, 2.55, -7.708], [-6.289, 0.009, -5.892], [-6.287, 3.214, -5.899], [-3.141, 0.009, -5.901], [-3.142, 3.211, -5.912], [-9.443, 0.01, -5.896], [-9.44, 3.214, -5.905], [-7.864, 2.55, -4.994], [-7.864, 0.584, -4.994], [-4.718, 2.55, -4.994], [-4.718, 0.584, -4.994], [-1.573, 2.55, -4.994], [-1.573, 0.584, -4.994], [-4.718, 0.012, -3.178], [-4.718, 3.217, -3.178], [-1.573, 0.012, -3.178], [-1.573, 3.217, -3.178], [-7.864, 0.012, -3.178], [-7.864, 3.217, -3.178], [-6.291, 2.55, -2.27], [-6.291, 0.584, -2.27], [-3.145, 2.55, -2.27], [-3.145, 0.584, -2.27], [-9.436, 2.55, -2.27], [-9.436, 0.584, -2.27], [-3.145, 0.012, -0.454], [-3.145, 3.217, -0.454], [-9.436, 0.012, -0.454], [-9.436, 3.217, -0.454], [-6.291, 0.012, -0.454], [-6.291, 3.217, -0.454], [-4.718, 2.55, 0.454], [-4.718, 0.584, 0.454], [-1.573, 2.55, 0.454], [-1.573, 0.584, 0.454], [-7.864, 2.55, 0.454], [-7.864, 0.584, 0.454], [-1.573, 0.012, 2.27], [-1.573, 3.217, 2.27], [-7.864, 0.012, 2.27], [-7.864, 3.217, 2.27], [-4.718, 0.012, 2.27], [-4.718, 3.217, 2.27], [-3.145, 2.55, 3.178], [-3.145, 0.584, 3.178], [-9.436, 2.55, 3.178], [-9.436, 0.584, 3.178], [-6.291, 2.55, 3.178], [-6.291, 0.584, 3.178], [-9.436, 0.012, 4.994], [-9.436, 3.217, 4.994], [-6.291, 0.012, 4.994], [-6.291, 3.217, 4.994], [-3.145, 0.012, 4.994], [-3.145, 3.217, 4.994], [-1.574, 2.552, 5.891], [-1.574, 0.592, 5.889], [-7.859, 2.553, 5.902], [-7.862, 0.59, 5.9], [-4.72, 2.552, 5.907], [-4.719, 0.588, 5.904], [-1.578, 5.118, 7.7], [-7.857, 5.116, 7.719], [-1.58, 3.226, 7.697], [-4.725, 5.112, 7.724], [-7.846, 3.222, 7.716], [-4.725, 3.217, 7.725], [-0.011, 0.611, 8.594], [-0.0, 2.565, 8.583], [-3.142, 0.599, 8.612], [-3.144, 2.556, 8.614], [-6.292, 0.587, 8.642], [-6.287, 2.547, 8.656], [-9.423, 3.275, 10.366], [0.011, 5.154, 10.407], [-3.145, 3.246, 10.416], [-3.167, 5.13, 10.426], [-6.3, 5.109, 10.484], [-6.277, 3.213, 10.488], [-7.895, 0.63, 11.282], [-1.582, 0.696, 11.311], [-4.709, 0.59, 11.302], [-7.886, 2.607, 11.388], [-1.541, 2.732, 11.337], [-4.687, 2.574, 11.462], [-1.522, 0.83, 13.161], [-4.294, 4.648, 13.202], [-8.337, 4.724, 13.253], [-6.279, 1.196, 13.636], [-1.593, 3.597, 13.659], [-6.327, 3.567, 13.805], [-8.86, 2.157, 13.675], [-3.722, 2.047, 13.824], [-2.669, 5.206, 15.464], [-7.225, 4.853, 15.789], [-4.816, 3.59, 15.814], [-0.145, 0.983, 15.907], [-7.278, 2.289, 15.83], [-4.949, 1.045, 15.732], [-2.328, 2.652, 16.04], [-0.033, 3.595, 15.583], [-3.42, 3.563, 18.115], [-8.101, 0.999, 18.077], [-5.735, 2.267, 17.98], [-1.122, 4.671, 17.872], [-3.354, 1.003, 17.952], [-8.077, 3.564, 17.997], [-5.708, 4.82, 18.017], [-0.91, 2.132, 18.146], [-1.848, 0.95, 20.101], [-6.583, 3.557, 20.107], [-4.172, 4.842, 20.222], [-8.837, 2.31, 20.276], [-1.826, 3.52, 20.233], [-6.531, 1.003, 20.246], [-4.196, 2.278, 20.133], [-8.96, 4.853, 20.136], [-0.32, 3.581, 22.598], [-5.044, 0.993, 22.548], [-2.702, 2.211, 22.356], [-7.436, 4.758, 22.322], [-0.34, 0.99, 22.352], [-5.044, 3.502, 22.299], [-2.641, 4.783, 22.438], [-7.358, 2.224, 22.525]]}}], "run_times": ["structure search with the learned potential PET-MAD (169 atoms): 604 s on 16 vCPUs (Intel Xeon).", "r²SCAN relaxation in our DFT code (169 atoms): 631 s on 16 vCPUs (AMD EPYC).", "r²SCAN single point in our DFT code (169 atoms): 2,630 s on 16 vCPUs (AMD EPYC)."]}